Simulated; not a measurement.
{"formula": "CsSmCdSe3", "space_group": "Cmcm", "property": "infrared spectrum", "method": {"name": "r²SCAN+rVV10, from the harmonic vibrations at Γ and the Born charges, with the response to a field in r²SCAN", "program": "our DFT code", "known_error": "In our tests of r²SCAN on 200 measured infrared and Raman lines of 41 crystals, half of the frequencies were within 1.6% and nine in ten within 7%, soft ones worst, but no intensity was compared with a measurement; none of those tests used our PAW files with 4f in the core."}, "notes": ["By symmetry, the optical modes are 5Ag + 4B1g + B2g + 5B3g, seen in Raman spectra alone; 6B1u + 6B2u + 4B3u, seen in infrared spectra alone; and 2Au, seen in neither.", "Only a few kinds of bond are examined in naming a mode's motion, so it may also stretch others.", "The lines are at their harmonic, transverse frequencies. Stability away from Γ wasn't calculated. Intensities are areas, averaged over directions and for a mole of the formula as it's written. A relative one has the largest as 100, and is null where symmetry forbids the line. Brackets give the direction of the field that is absorbed. Only the main shares of the kinetic energy are given.", "The remaining notes are on the crystal's structure and ground state.", "Sm is calculated as trivalent, with its 4f electrons held in the core, so their moment and levels are left out. Its PAW file is pslibrary's, regenerated with an added f projector that was set by agreement with VASP.", "Sm's empty 4f level may really lie below the conduction band, and narrow the gap.", "The gap in r²SCAN+rVV10 is usually too narrow, unless a real 4f level lies inside it."], "caution": "Some of these results are doubtful; see the notes after them.", "values": {"infrared_active_lines": 16, "strongest_line_cm-1": 115, "its_intensity_km_per_mol": 366, "total_intensity_km_per_mol": 1001, "highest_polar_longitudinal_frequency_cm-1": 216, "lines": [{"frequency_cm-1": 35, "symmetry": "B1u (∥ c)", "relative_intensity": 0, "raman_active": false, "kinetic_energy": "Cs 38%, Sm 31%, Se 28%"}, {"frequency_cm-1": 42, "symmetry": "Ag", "relative_intensity": null, "raman_active": true, "kinetic_energy": "Cd 40%, Cs 34%, Se 25%"}, {"frequency_cm-1": 44, "symmetry": "B1g", "relative_intensity": null, "raman_active": true, "kinetic_energy": "Cs 80%"}, {"frequency_cm-1": 48, "symmetry": "B3g", "relative_intensity": null, "raman_active": true, "kinetic_energy": "Cs 99%"}, {"frequency_cm-1": 51, "symmetry": "Au", "relative_intensity": null, "raman_active": false, "kinetic_energy": "Sm 56%, Se 44%"}, {"frequency_cm-1": 54, "symmetry": "B1u (∥ c)", "relative_intensity": 4, "raman_active": false, "kinetic_energy": "Cs 40%, Se 31%, Sm 26%"}, {"frequency_cm-1": 54, "symmetry": "B3u (∥ a)", "relative_intensity": 0, "raman_active": false, "kinetic_energy": "Cs 76%"}, {"frequency_cm-1": 63, "symmetry": "B2u (∥ b)", "relative_intensity": 2, "raman_active": false, "kinetic_energy": "Se 31%, Cd 30%, Sm 30%"}, {"frequency_cm-1": 66, "symmetry": "B1g", "relative_intensity": null, "raman_active": true, "kinetic_energy": "Cd 60%, Se 21%, Cs 19%"}, {"frequency_cm-1": 72, "symmetry": "B3u (∥ a)", "relative_intensity": 0, "raman_active": false, "kinetic_energy": "Cd 53%, Se 29%, Sm 16%"}, {"frequency_cm-1": 73, "symmetry": "B3g", "relative_intensity": null, "raman_active": true, "kinetic_energy": "Cd 51%, Se 49%"}, {"frequency_cm-1": 75, "symmetry": "Ag", "relative_intensity": null, "raman_active": true, "kinetic_energy": "Cs 65%, Cd 21%"}, {"frequency_cm-1": 77, "symmetry": "B2u (∥ b)", "relative_intensity": 9, "raman_active": false, "kinetic_energy": "Cs 70%, Cd 17%"}, {"frequency_cm-1": 91, "symmetry": "B1u (∥ c)", "relative_intensity": 9, "raman_active": false, "kinetic_energy": "Sm 42%, Se 31%, Cd 27%"}, {"frequency_cm-1": 106, "symmetry": "B2u (∥ b)", "relative_intensity": 0, "raman_active": false, "kinetic_energy": "Sm 75%, Se 19%"}, {"frequency_cm-1": 114, "symmetry": "Au", "relative_intensity": null, "raman_active": false, "kinetic_energy": "Se 56%, Sm 44%"}, {"frequency_cm-1": 115, "symmetry": "B3u (∥ a)", "relative_intensity": 100, "raman_active": false, "kinetic_energy": "Se 54%, Sm 45%"}, {"frequency_cm-1": 117, "symmetry": "B2g", "relative_intensity": null, "raman_active": true, "kinetic_energy": "Se 100%"}, {"frequency_cm-1": 119, "symmetry": "B1g", "relative_intensity": null, "raman_active": true, "kinetic_energy": "Se 98%"}, {"frequency_cm-1": 130, "symmetry": "B1u (∥ c)", "relative_intensity": 87, "raman_active": false, "kinetic_energy": "Se 53%, Sm 36%"}, {"frequency_cm-1": 133, "symmetry": "B3g", "relative_intensity": null, "raman_active": true, "kinetic_energy": "Se 96%"}, {"frequency_cm-1": 143, "symmetry": "Ag", "relative_intensity": null, "raman_active": true, "kinetic_energy": "Se 98%"}, {"frequency_cm-1": 147, "symmetry": "B1u (∥ c)", "relative_intensity": 10, "raman_active": false, "kinetic_energy": "Se 67%, Sm 33%"}, {"frequency_cm-1": 159, "symmetry": "B2u (∥ b)", "relative_intensity": 4, "raman_active": false, "kinetic_energy": "Se 62%, Sm 36%"}, {"frequency_cm-1": 160, "symmetry": "Ag", "relative_intensity": null, "raman_active": true, "kinetic_energy": "Se 77%, Cd 23%", "motion": "stretches Cd–Se"}, {"frequency_cm-1": 161, "symmetry": "B1g", "relative_intensity": null, "raman_active": true, "kinetic_energy": "Se 73%, Cd 27%", "motion": "stretches Cd–Se"}, {"frequency_cm-1": 162, "symmetry": "B3u (∥ a)", "relative_intensity": 17, "raman_active": false, "kinetic_energy": "Se 72%, Cd 28%", "motion": "stretches Cd–Se"}, {"frequency_cm-1": 162, "symmetry": "B2u (∥ b)", "relative_intensity": 9, "raman_active": false, "kinetic_energy": "Se 78%, Sm 21%"}, {"frequency_cm-1": 170, "symmetry": "B3g", "relative_intensity": null, "raman_active": true, "kinetic_energy": "Se 99%"}, {"frequency_cm-1": 180, "symmetry": "Ag", "relative_intensity": null, "raman_active": true, "kinetic_energy": "Se 85%", "motion": "stretches Cd–Se"}, {"frequency_cm-1": 197, "symmetry": "B2u (∥ b)", "relative_intensity": 14, "raman_active": false, "kinetic_energy": "Se 59%, Cd 26%", "motion": "stretches Cd–Se"}, {"frequency_cm-1": 206, "symmetry": "B3g", "relative_intensity": null, "raman_active": true, "kinetic_energy": "Se 55%, Cd 44%", "motion": "stretches Cd–Se"}, {"frequency_cm-1": 207, "symmetry": "B1u (∥ c)", "relative_intensity": 8, "raman_active": false, "kinetic_energy": "Se 53%, Cd 39%", "motion": "stretches Cd–Se"}]}, "structure": {"cell": {"a": 4.306, "b": 15.795, "c": 11.225}, "sites": [["Cs", "4c", 0, 0.2572, 0.25], ["Sm", "4a", 0, 0, 0], ["Cd", "4c", 0, 0.5419, 0.25], ["Se", "4c", 0, 0.9399, 0.25], ["Se", "8f", 0, 0.3771, 0.5483]], "relaxed_in": "r²SCAN+rVV10", "starting_structure": "a measured one from the Crystallography Open Database"}, "ground_state": {"method": "r²SCAN+rVV10", "program": "our DFT code", "energy_above_hull_meV_per_atom": 0, "magnetic_order_without_4f_moments": "none"}, "notes_on_the_results": {"notes": ["The second strongest line, at 130 cm⁻¹, is 87% as strong as the strongest, so a small error could make them change places.", "The Born charges, as means over directions and each element's atoms, are 1.41 for Cs, 3.66 for Sm, 1.59 for Cd and −2.22 for Se. A line's dipole needn't follow from the mean Born charges, since their principal values run from 1.11 to 1.83 for Cs, from 1.80 to 4.71 for Sm, from 0.90 to 1.96 for Cd and from −3.30 to −1.24 for Se."]}, "run_times": {"this_property": ["Our DFT code, r²SCAN+rVV10 finite-difference Γ-point phonons with their ground state (12 atoms, 40 k-points): 6.3 min on 16 vCPUs (AMD EPYC).", "Our DFT code, r²SCAN DFPT permittivity and Born charges with their ground state (12 atoms, 40 k-points, 80-point k-mesh for the field's response in a reduced basis): 2.4 min on 16 vCPUs (AMD EPYC).", "Together these used 2.3 vCPU-hours."]}}